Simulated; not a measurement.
{"reaction": "MoO2Br2 + SiH4 → MoO2HBr + SiH3Br", "what": "Exchange of Br in dibromodioxomolybdenum with SiH4, giving the hydride and SiH3–Br, in the gas", "about": "Each species is calculated as one uncharged molecule in vacuum, in its lowest form found, whatever its form in a real solid, liquid or vapour. Molecules are chosen to fill series, and some have never been made.", "series": ["Exchange of X in MoO2X2 with SiH4, giving the hydride and SiH3–X, in the gas", "Exchange of Br in MoO2Br2 with a co-reactant, in the gas"], "method": {"program": "The DFT code, in Gaussian basis sets, with all electrons and scalar relativity (X2C).", "structures": "Shapes, conformers and spins were searched with the learned potential OrbMol-v2. The lowest few of each spin were then relaxed in PBE0-D3(BJ), which also gave the harmonic vibrations. That used x2c-TZVPPall on C and H, and the energies' basis on other atoms.", "energies": "Single points on those structures, each with a search for lower electronic states, in x2c-TZVPPall (quadruple zeta from K on) with added diffuse functions, and with no counterpoise correction. Open shells are unrestricted, and so is a singlet where that lowers it. Each species has the spin that is lowest in ωB97M-V, which is the main method. ωB97M(2) is a double hybrid.", "CCSD(T)": "On restricted Hartree–Fock orbitals, in x2c-TZVPPall, plus MP2's change on going to x2c-QZVPPall with added diffuse functions. Hf to Hg instead have cc-pwCVTZ-PP and cc-pwCVQZ-PP, with core potentials. The valence is correlated, with any shells just under it, and the rest is frozen. It isn't extrapolated to a complete basis.", "thermal_terms": "An ideal gas at 1 bar, of rigid rotors with PBE0-D3(BJ)'s unscaled harmonic vibrations. The entropy of modes under about 100 cm⁻¹ is damped by Grimme's formula. Only one conformer counts, so entropies and free energies of floppy molecules are rough. All the methods share these terms, and the spin–orbit shift.", "charges_and_bond_orders": "Intrinsic charges and spin populations come from the DFT code's own form of intrinsic atomic orbitals, and bond orders are Wiberg–Mayer indices in similar orbitals.", "spin_orbit_coupling": "Its shift is that of self-consistent two-component PBE0, in a triple-zeta basis with spin–orbit core potentials on heavy atoms. A light degenerate radical has its first-order lowering instead, and a free F, Cl or Br atom has its hydride's shift plus that lowering (an atom's from the DFT code's built-in PBE atom)."}, "check_against_measurements": "This reaction counts as unchecked, as the check had too few cases like it. On 30 measured exchange enthalpies (nearly all the mean, per ligand, of replacing all of a centre's halides, methyls or hydrides with HF or water), ωB97M-V is off by a mean of 5 kJ/mol (11%), and passes the marks that were set beforehand.", "check_of_the_search": "Of 139 random reactions that were searched again, with 2.5 times the effort and other random starts, 0 of 263 species and 2 of 32 saddles came out over 4 kJ/mol lower. The largest fall in a barrier was 41 kJ/mol (13%). The reaction enthalpies moved by a mean of 0.1 kJ/mol (0.04%). That leaves out 1 whose repeat hadn't ended.", "products_less_reactants": {"enthalpy_at_298_K_kJ_per_mol": {"ωB97M-V": 47.0, "PBE0-D3(BJ)": 57.1, "r²SCAN-D4": 66.5, "ωB97M(2)": 62.3, "CCSD(T)": 55.1}, "agreement": "The 5 values agree on its sign. They span 19 kJ/mol, or 41% of ωB97M-V's.", "its_parts_kJ_per_mol": {"ωB97M-V electronic energy": 47.9, "spin–orbit shift": 0.2, "PBE0-D3(BJ) zero-point energy": 1.2, "heating to 298 K": -2.3}, "PBE0-D3(BJ)_entropy_at_298_K_J_per_mol_K": 25, "ωB97M-V_Gibbs_energy_at_1_bar_kJ_per_mol": {"298 K": 40, "500 K": 34, "700 K": 28}, "D3(BJ)_dispersion's_part_of_PBE0's_value_kJ_per_mol": 2.5}, "barrier": {"path": "One step, in the reactant's spin, in which one molecule of silane passes a hydrogen to the centre and takes the ligand, through a four-membered ring. No other mechanism was searched, and one may be faster.", "search": "It's the lowest found in 16 tries with the learned potential OrbMol-v2, refined in PBE0-D3(BJ). It was followed downhill to both sides in PBE0-D3(BJ) too.", "check_against_measurements": "This kind of step is unchecked, as the check had no such case. A check on 9 measured activation energies (of β-hydride elimination from alkyls of B, Al and Ga, and of the decay of SiH4, Si2H6 and GeH4) missed its marks, as only 5 gave a saddle in PBE0. With ωB97M-V added for such saddles, 9 of the same cases give one, and ωB97M-V is off by a mean of 10 kJ/mol (6.3%), and most on Si2H6, whose saddle lies under its products. Its changes between like molecules are 83% off, and too few are clear for a verdict.", "from_the_separate_reactants_to_the_saddle_without_tunnelling": {"enthalpy_at_298_K_kJ_per_mol": {"ωB97M-V": 109.9, "PBE0-D3(BJ)": 98.8, "r²SCAN-D4": 106.9, "ωB97M(2)": 112.1, "CCSD(T)": 108.3}, "agreement": "The 5 values agree on its sign. They span 13 kJ/mol, or 12% of ωB97M-V's.", "its_parts_kJ_per_mol": {"ωB97M-V electronic energy": 107.5, "spin–orbit shift": 0.2, "PBE0-D3(BJ) zero-point energy": 4.8, "heating to 298 K": -2.5}, "PBE0-D3(BJ)_entropy_at_298_K_J_per_mol_K": -136, "ωB97M-V_Gibbs_energy_at_1_bar_kJ_per_mol": {"298 K": 151, "500 K": 180, "700 K": 209}, "D3(BJ)_dispersion's_part_of_PBE0's_value_kJ_per_mol": -14.6}, "saddle_in_PBE0-D3(BJ)": {"imaginary_wavenumber_cm⁻¹": 273, "breaking": [{"bond": "Si–H", "length_Å": 1.684, "order": 0.43}, {"bond": "Mo–Br", "length_Å": 2.642, "order": 0.47}], "forming": [{"bond": "Mo–H", "length_Å": 1.808, "order": 0.36}, {"bond": "Br–Si", "length_Å": 2.553, "order": 0.45}], "moving_hydrogen's_intrinsic_charge_e": -0.21, "centre's_intrinsic_charge_e": 1.46, "atoms_Å": "Mo 0.000 0.000 0.000; O -0.363 1.530 -0.552; O 0.038 0.011 1.665; Br 2.271 -0.456 -0.736; Br -0.573 -2.199 -1.348; Si -2.801 -1.647 -0.231; H -1.776 -0.336 0.026; H -3.809 -0.552 -0.129; H -2.569 -2.301 1.070; H -3.384 -2.567 -1.237"}}, "rates": {"method": "Transition-state theory for this one path, with no tunnelling or recrossing, for a free precursor molecule in 100 Pa of the co-reactant. It's capped where the step or its reverse would outrun the collisions of hard spheres 5 Å across. It's the forward rate alone, in the high-pressure limit, so a small molecule at a reactor's pressure can be far slower, and a surface far faster. The rates aren't checked against measurements, and an error of 10 kJ/mol changes one 8-fold at 300 °C. The methods share their entropies, whose error can be tenfold too, and isn't in the spread.", "200 °C": {"log10_of_the_rate_per_s": {"ωB97M-V": -9.4, "PBE0-D3(BJ)": -8.2, "r²SCAN-D4": -9.1, "ωB97M(2)": -9.7, "CCSD(T)": -9.2}, "spread_across_methods_in_powers_of_ten": 1.5, "in_ωB97M-V": {"set_by": "the saddle", "ΔH_kJ_per_mol": 111, "log10_of_the_prefactor_of_exp(−ΔH/RT)_per_s": 2.8}}, "300 °C": {"log10_of_the_rate_per_s": {"ωB97M-V": -7.3, "PBE0-D3(BJ)": -6.3, "r²SCAN-D4": -7.0, "ωB97M(2)": -7.5, "CCSD(T)": -7.1}, "spread_across_methods_in_powers_of_ten": 1.2, "in_ωB97M-V": {"set_by": "the saddle", "ΔH_kJ_per_mol": 111, "log10_of_the_prefactor_of_exp(−ΔH/RT)_per_s": 2.9}}, "400 °C": {"log10_of_the_rate_per_s": {"ωB97M-V": -5.8, "PBE0-D3(BJ)": -4.9, "r²SCAN-D4": -5.5, "ωB97M(2)": -5.9, "CCSD(T)": -5.6}, "spread_across_methods_in_powers_of_ten": 1.0, "in_ωB97M-V": {"set_by": "the saddle", "ΔH_kJ_per_mol": 112, "log10_of_the_prefactor_of_exp(−ΔH/RT)_per_s": 2.9}}}, "species": [{"species": "MoO2Br2", "name": "dibromodioxomolybdenum", "formula": "Br2MoO2", "spin": "singlet", "starts_relaxed": {"by the learned potential": 16, "by DFT, until clearly higher": 3}, "in_PBE0-D3(BJ)": {"bonds_to_the_centre": [{"ligand": "O", "count": 2, "distances_Å": {"Mo–O": 1.66}, "bond_order": 1.88, "relaxed_force_constant_N_per_m": 871, "ligand's_intrinsic_charge_e": -0.46}, {"ligand": "Br", "count": 2, "distances_Å": {"Mo–Br": 2.392}, "bond_order": 0.88, "relaxed_force_constant_N_per_m": 239, "ligand's_intrinsic_charge_e": -0.29}], "angles_degrees": {"Br–Mo–Br": [112], "Br–Mo–O": [109, 110], "O–Mo–O": [107]}, "centre's_charge_e": {"intrinsic": 1.49, "Bader": 2.37}, "dipole_moment_D": 1.44, "highest_filled_level_eV": -9.21, "orbital_gap_eV": 5.38, "zero_point_energy_kJ_per_mol": 22.5, "entropy_at_298_K_J_per_mol_K": 359, "strongest_harmonic_infrared_bands_[cm⁻¹,km/mol]": [[265, 7], [360, 82], [393, 6], [1031, 167], [1069, 133]], "atoms_Å": "Mo 0.000 0.000 0.000; O -0.206 1.247 -1.077; O -0.878 0.382 1.357; Br 2.315 -0.191 0.568; Br -0.840 -2.025 -0.954"}}, {"species": "SiH4", "name": "silane", "formula": "H4Si", "smiles": "[SiH4]", "spin": "singlet"}, {"species": "MoO2HBr", "name": "bromohydridodioxomolybdenum", "formula": "HBrMoO2", "spin": "singlet", "starts_relaxed": {"by the learned potential": 16, "by DFT, until clearly higher": 3}, "in_PBE0-D3(BJ)": {"bonds_to_the_centre": [{"ligand": "O", "count": 2, "distances_Å": {"Mo–O": 1.662}, "bond_order": 1.9, "relaxed_force_constant_N_per_m": 871, "ligand's_intrinsic_charge_e": -0.47}, {"ligand": "H", "count": 1, "distances_Å": {"Mo–H": 1.707}, "bond_order": 0.77, "relaxed_force_constant_N_per_m": 221, "ligand's_intrinsic_charge_e": -0.22}, {"ligand": "Br", "count": 1, "distances_Å": {"Mo–Br": 2.391}, "bond_order": 0.88, "relaxed_force_constant_N_per_m": 238, "ligand's_intrinsic_charge_e": -0.31}], "angles_degrees": {"Br–Mo–H": [111], "Br–Mo–O": [114], "H–Mo–O": [104], "O–Mo–O": [109]}, "centre's_charge_e": {"intrinsic": 1.47, "Bader": 2.32}, "dipole_moment_D": 1.68, "highest_filled_level_eV": -9.42, "orbital_gap_eV": 5.58, "zero_point_energy_kJ_per_mol": 37.7, "entropy_at_298_K_J_per_mol_K": 326, "strongest_harmonic_infrared_bands_[cm⁻¹,km/mol]": [[278, 20], [603, 16], [1035, 196], [1074, 119], [1952, 88]], "atoms_Å": "Mo 0.000 0.000 0.000; O 0.585 -1.552 0.099; O 0.242 0.559 -1.546; H 1.074 0.919 0.957; Br -2.246 0.248 0.781"}}, {"species": "SiH3Br", "name": "bromosilane", "formula": "H3BrSi", "spin": "singlet", "starts_relaxed": {"by the learned potential": 16, "by DFT, until clearly higher": 3}, "in_PBE0-D3(BJ)": {"bonds_to_the_centre": [{"ligand": "H", "count": 3, "distances_Å": {"Si–H": 1.48}, "bond_order": 0.94, "relaxed_force_constant_N_per_m": 290, "ligand's_intrinsic_charge_e": -0.11}, {"ligand": "Br", "count": 1, "distances_Å": {"Si–Br": 2.217}, "bond_order": 0.96, "relaxed_force_constant_N_per_m": 234, "ligand's_intrinsic_charge_e": -0.28}], "angles_degrees": {"Br–Si–H": [108], "H–Si–H": [111]}, "centre's_charge_e": {"intrinsic": 0.62, "Bader": 2.69}, "dipole_moment_D": 1.25, "highest_filled_level_eV": -8.46, "orbital_gap_eV": 7.8, "zero_point_energy_kJ_per_mol": 67.2, "entropy_at_298_K_J_per_mol_K": 263, "strongest_harmonic_infrared_bands_[cm⁻¹,km/mol]": [[428, 40], [921, 284], [942, 96], [2240, 58], [2255, 161]], "atoms_Å": "Si 0.000 0.000 0.000; H -0.192 -1.029 -1.046; H -1.290 0.641 0.340; H 0.618 -0.595 1.205; Br 1.367 1.556 -0.791"}}], "run_times": ["search over shapes, conformers and spins, with the learned potential OrbMol-v2, 4 runs (5 atoms): 10 to 44 s each on 4 vCPUs (AMD EPYC).", "PBE0-D3(BJ) relaxations and vibrations, in the DFT code, 4 runs (5 atoms): 10 to 468 s each on 4 vCPUs (AMD EPYC).", "single points in four functionals, with PBE0's charges and bond orders, in the DFT code, 4 runs (5 atoms): 12 to 82 s each on 4 vCPUs (AMD EPYC).", "PBE0 single points without and with spin–orbit coupling, in the DFT code, 5 runs (5 to 10 atoms): 2 to 17 s each on 4 vCPUs (AMD EPYC).", "CCSD(T) in a triple-zeta basis, and MP2 in a quadruple-zeta one, in the DFT code, 2 runs (5 to 10 atoms): 27 to 137 s each on 16 vCPUs (AMD EPYC).", "CCSD(T) in a triple-zeta basis, and MP2 in a quadruple-zeta one, in the DFT code, 2 runs (5 atoms): 5 to 7 s each on 4 vCPUs (AMD EPYC).", "CCSD(T) in a triple-zeta basis, and MP2 in a quadruple-zeta one, in the DFT code (5 atoms): 20 s on 8 vCPUs (AMD EPYC).", "search for the saddle point, with the learned potential OrbMol-v2 (10 atoms): 131 s on 4 vCPUs (AMD EPYC).", "PBE0-D3(BJ) saddle search and vibrations, in the DFT code (10 atoms): 568 s on 8 vCPUs (AMD EPYC).", "single points in four functionals, with PBE0's charges and bond orders, in the DFT code (10 atoms): 80 s on 8 vCPUs (AMD EPYC)."]}